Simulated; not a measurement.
{"formula": "C23H14O", "space_group": "P-1", "property": "band gap", "method": {"name": "HSE06, without phonons or spin–orbit coupling, but for the values that name the coupling", "program": "dft", "known_error": ""}, "notes": ["HSE06's band edges were sought on its k-mesh, at points where the ground state's bands lie at or near their edges, and where its own levels pointed to a narrower gap. So a place that symmetry doesn't fix is usually taken from those bands, and is only rough.", "Coordinates of k are in the reciprocal axes of the conventional cell."], "values": {"band_gap_eV": 2.49, "gap_type": "indirect", "valence_top_at": "zone-boundary point k = (0.5, −0.5, 0)", "conduction_bottom_at": "near k = (−0.23, 0.34, 0.13)", "least_direct_gap_eV": 2.52, "least_direct_gap_at": "near k = (−0.42, 0.25, 0.25)", "band_gap_with_spin_orbit_eV": 2.49}, "structure": {"cell": {"a": 7.897, "b": 9.438, "c": 9.7, "alpha": 101.34, "beta": 95.61, "gamma": 92.74}, "sites": [["C", "2i", 0.0142, 0.4676, 0.1679], ["C", "2i", 0.0814, 0.8153, 0.9712], ["C", "2i", 0.0889, 0.2371, 0.0431], ["C", "2i", 0.1013, 0.2607, 0.4532], ["C", "2i", 0.1206, 0.0053, 0.3396], ["C", "2i", 0.137, 0.3789, 0.1126], ["C", "2i", 0.1428, 0.3737, 0.5676], ["C", "2i", 0.1571, 0.5833, 0.8474], ["C", "2i", 0.1613, 0.1241, 0.4559], ["C", "2i", 0.1824, 0.8737, 0.3417], ["C", "2i", 0.2036, 0.7256, 0.918], ["C", "2i", 0.2474, 0.357, 0.6874], ["C", "2i", 0.2669, 0.1036, 0.577], ["C", "2i", 0.2863, 0.8484, 0.4619], ["C", "2i", 0.2946, 0.4879, 0.8002], ["C", "2i", 0.3125, 0.2213, 0.6938], ["C", "2i", 0.3275, 0.965, 0.58], ["C", "2i", 0.3492, 0.7131, 0.4674], ["C", "2i", 0.4183, 0.1956, 0.8136], ["C", "2i", 0.4324, 0.9426, 0.7004], ["C", "2i", 0.4499, 0.6921, 0.5863], ["C", "2i", 0.4746, 0.062, 0.816], ["C", "2i", 0.4922, 0.8057, 0.7011], ["H", "2i", 0.0501, 0.5786, 0.2204], ["H", "2i", 0.0215, 0.2764, 0.3606], ["H", "2i", 0.0389, 0.0233, 0.2489], ["H", "2i", 0.119, 0.9256, 0.0258], ["H", "2i", 0.0983, 0.4799, 0.5647], ["H", "2i", 0.1538, 0.7859, 0.2505], ["H", "2i", 0.1839, 0.1679, -0.0019], ["H", "2i", 0.2689, 0.4208, 0.1222], ["H", "2i", 0.3366, 0.7635, 0.9294], ["H", "2i", 0.3199, 0.6247, 0.3764], ["H", "2i", 0.4554, 0.2853, 0.9017], ["H", "2i", 0.4266, 0.2115, 0.2075], ["H", "2i", 0.4432, 0.9561, 0.0936], ["H", "2i", 0.4977, 0.5872, 0.5901], ["O", "2i", 0.4425, 0.5194, 0.8528]], "relaxed_in": "r²SCAN+rVV10", "starting_structure": "a measured one from the Crystallography Open Database"}, "ground_state": {"method": "r²SCAN+rVV10", "program": "dft", "energy_above_hull_meV_per_atom": 164, "band_gap_eV": 1.95, "magnetic_order": "none"}, "notes_on_the_results": {"notes": ["At their nearest, the two edges' k-points lie 0.25 Å⁻¹ apart.", "Spin–orbit coupling doesn't change the gap in r²SCAN on this structure, and so is taken not to change HSE06's.", "The remaining notes are on the crystal's structure and ground state.", "Its volume ends 7% smaller than in the measured structure from which it began. The calculation leaves out thermal and zero-point expansion."]}, "run_times": {"this_property": ["HSE06 single point with band energies (76 atoms, 18 k-points, bands at 8 k-points): 58 s on 32 vCPUs (Intel Xeon).", "r²SCAN single point, 2 runs (76 atoms): 12 s (18 k-points) and 32 s (60 k-points) on 16 vCPUs (Intel Xeon).", "r²SCAN single point with band energies, 2 runs (76 atoms, 18 k-points): 13 s (bands at 54 k-points) and 49 s (bands at 96 k-points) on 16 vCPUs.", "r²SCAN+SOC single point with band energies (76 atoms, 18 k-points, with a search for the band edges over many further k-points): 51 s on 16 vCPUs (Intel Xeon).", "Together these used 73 vCPU-minutes.", "Of these, the runs added for a study of the band edges with spin–orbit coupling (methods run: r²SCAN, r²SCAN+SOC) used 42 vCPU-minutes.", "A calculation may also rest on runs that weren't added for it."]}}